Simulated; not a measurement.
{"formula": "Li3CeBr6", "space_group": "C2", "property": "magnetic ground state among collinear orders", "method": {"name": "r²SCAN+U (U = 1 eV on Ce)", "program": "dft", "known_error": "On oxides and halides of Ce and uranium we have tested it on only two measured magnets, which are too few to give its error."}, "notes": ["The moments are spins alone, and a site's is that within a sphere whose radius is about 0.4 of its atom's shortest bond.", "The electrons with a U may settle in several states, and this is the lowest that a search found in this cell. The moment on Ce is the spin alone, without the orbital moment, which opposes the spin and is usually larger.", "In our tests on UO₂, CeO₂ and CeF₃, the gap in r²SCAN+U was about 1 to 3 eV too narrow (against the measured gaps in Chen and Kaltsoyannis, J. Phys. Chem. C 126, 11426, 2022; Lukens et al., Chemical Science, 2023; and Itoh et al., Journal of Luminescence, 2009)."], "caution": "Some of these results are doubtful; see the notes after them.", "values": {"magnetic_order": "ferromagnetic", "kind_of_order_is_decided_in_this_method": false, "net_moment_μB_per_formula_unit": 1.0, "magnetisation_T": 0.042, "site_moments_μB": {"Ce": 1.01}}, "structure": {"cell": {"a": 7.029, "b": 12.281, "c": 6.907, "beta": 110.59}, "sites": [["Li", "2a", 0, 0, 0], ["Li", "2a", 0, 0.3451, 0], ["Li", "2b", 0, 0.5012, 0.5], ["Ce", "2a", 0, 0.6696, 0], ["Br", "4c", 0.2408, 0.4948, 0.2558], ["Br", "4c", 0.2393, 0.1565, 0.2458], ["Br", "4c", 0.2396, 0.3451, 0.7663]], "relaxed_in": "r²SCAN+U (U = 1 eV on Ce)", "starting_structure": "a calculated one, made by putting other elements into a structure from the Materials Project or the Crystallography Open Database and relaxing it with the learned potential PET-OMat"}, "ground_state": {"method": "r²SCAN+U", "program": "dft", "energy_above_hull_meV_per_atom": 34}, "notes_on_the_results": {"notes": ["The lowest orders that were compared lie within 1 meV per magnetic atom of each other, so in this method the crystal would order only below about 10 K, if at all, unless other pairs of spins couple more strongly.", "The magnetic order is undecided, since the lowest states are too close to rank with confidence. One of them has opposed spins and no net moment, and the values are for another.", "This is the lowest state found from ten collinear starts. With the full k-points, and relaxed only where that promised a gain, the best other state, in which the share of Ce–Ce pairs that are opposed is none at 6.91 Å, none at 7.03 Å and all at 7.08 Å, lies within 0.1 meV per Ce of it."]}}